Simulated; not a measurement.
{"formula": "Ti6AuBi2", "space_group": "P-62m", "property": "relaxed structure and formation energy", "method": {"name": "r²SCAN", "program": "dft", "known_error": "On compounds other than oxides and halides in our tests, it missed measured formation enthalpies by 0.06 eV per atom and volumes by 1.6% on average. Its competing phases and elements may have used any of our builds. Put on one zero, their energies agreed within 0.13 meV per atom in nine of ten, but about one magnetic run in fifty ended in another state."}, "notes": ["A learned potential took the relaxation's first steps, and DFT finished it. No distortion of lower symmetry was looked for, except any that an order of spins or orbitals brings, so the crystal may be unstable against one.", "The values with spin–orbit coupling rest on a further run, with no atom moved and the spins started along c. All the others leave it out.", "The hull is built from a list of measured and predicted phases of these elements, in the same method. Most of those were relaxed by a learned potential and then loosely by DFT, which in a few left the potential's cell as it was.", "In our tests the cohesive energies of 22 transition metals missed by 0.4 eV per atom on average, and a compound carries its elements' errors in proportion.", "Without spin–orbit coupling, which lowers free atoms of Tl, Pb, Bi and Po, the cohesive energy is too high.", "The states at the Fermi level are averaged over about 0.1 eV.", "A label such as Ti1 counts that element's sites, in the structure's order.", "The formation energy is relative to ω-Ti (lower in r²SCAN than its usual form), fcc Au and rhombohedral Bi.", "Our list of phases has no other structure of this formula, so none was compared."], "caution": "Some of these results are doubtful; see the notes after them.", "structure": {"cell": {"a": 7.415, "c": 3.645}, "sites": [["Ti", "3f", 0.3945, 0, 0], ["Ti", "3g", 0.7518, 0, 0.5], ["Au", "1a", 0, 0, 0], ["Bi", "2d", "1/3", "2/3", 0.5]], "relaxed_in": "r²SCAN", "before_relaxation": {"source": "a calculated one from the Open Quantum Materials Database", "space_group": "P-62m", "cell": {"a": 7.446, "c": 3.618}, "sites": [["Ti", "3f", 0.3929, 0, 0], ["Ti", "3g", 0.7499, 0, 0.5], ["Au", "1a", 0, 0, 0], ["Bi", "2d", "1/3", "2/3", 0.5]]}}, "values": {"formation_energy_eV_per_atom": -0.215, "energy_above_hull_meV_per_atom": 98, "cohesive_energy_eV_per_atom": 4.23, "band_gap_eV": 0.0, "states_at_fermi_level_per_eV_per_atom": 0.83, "unenhanced_sommerfeld_coefficient_mJ_per_K2_per_mol_of_atoms": 1.95, "density_g_per_cm3": 8.63, "volume_Å3_per_atom": 19.28, "magnetic_order": "antiferromagnetic", "kind_of_order_is_decided_in_this_method": false, "net_moment_μB_per_formula_unit": 0.0, "formation_energy_with_spin_orbit_eV_per_atom": -0.211, "band_gap_with_spin_orbit_eV": 0.0, "states_at_fermi_level_with_spin_orbit_per_eV_per_atom": 0.82, "dimensions_of_bonding": 3, "is_polar": false, "nearest_neighbours_Å": {"Ti–Au": 2.59, "Ti–Bi": 2.84}, "neighbours": {"Ti1": "4 Bi at 2.92 Å, 1 Au at 2.93 Å and 6 Ti (4 at 3.14 and 2 at 3.22 Å)", "Ti2": "2 Au at 2.59 Å, 2 Bi at 2.84 Å and 8 Ti (4 at 3.14, 2 at 3.19 and 2 at 3.22 Å)", "Au": "9 Ti (6 at 2.59 and 3 at 2.93 Å) [tricapped trigonal prism]", "Bi": "9 Ti (3 at 2.84 and 6 at 2.92 Å)"}, "shortest_distances_of_other_pairs_Å": {"Au–Au": 3.64, "Bi–Bi": 3.64}, "lowest_mixture_of_other_formulas": [{"formula": "Ti3Au", "space_group": "Pm-3n", "share_of_atoms": 0.444, "formation_energy_eV_per_atom": -0.387, "structure_is_from": "the Materials Project"}, {"formula": "Ti5Bi4", "space_group": "I4/m", "share_of_atoms": 0.333, "formation_energy_eV_per_atom": -0.259, "structure_is_from": "Alexandria"}, {"formula": "Ti2Bi", "space_group": "I4/mmm", "share_of_atoms": 0.222, "formation_energy_eV_per_atom": -0.248, "structure_is_from": "the Materials Project"}], "energy_above_that_mixture_meV_per_atom": 98}, "notes_on_the_results": {"notes": ["The magnetic order is undecided, since the lowest states are too close to rank with confidence. DFT often gives a metal weak moments that the real one lacks, so this one's may not be real.", "In its magnetic order, a distortion strains the crystal by up to 0.3%, which is averaged out in the structure that is given."]}, "run_times": {"relaxation_and_ground_state": ["The learned potential PET-MAD, first guess at the structure, which DFT may not use (9 atoms): 12 s on 4 vCPUs (AMD EPYC).", "r²SCAN single point, 12 runs (9 atoms): from 13 s (297 k-points, light settings) to 1.9 min (432 k-points, spin-polarised, light settings) on 4 vCPUs (Intel Xeon), summing to 12 min.", "r²SCAN single point, 7 runs (spin-polarised): from 35 s (9 atoms, 1,024 k-points) to 3.2 min (18 atoms, 512 k-points) on 16 vCPUs (Intel Xeon), summing to 8.6 min.", "r²SCAN relaxation, 3 runs: from 28 s (9 atoms, 1,024 k-points, 5 steps) to 5.3 min (18 atoms, 512 k-points, spin-polarised, 6 steps) on 16 vCPUs (Intel Xeon), summing to 6.3 min.", "r²SCAN single point with band energies (18 atoms, 512 k-points, bands at 115 k-points, spin-polarised): 4.4 min on 16 vCPUs (Intel Xeon).", "r²SCAN single point with density of states (18 atoms, 4×4×4 k-mesh, 8×8×8 k-mesh for the density of states, spin-polarised): 65 s on 16 vCPUs (Intel Xeon).", "r²SCAN+SOC single point with density of states (18 atoms, 4×4×4 k-mesh, 8×8×8 k-mesh for the density of states): 2.5 min on 16 vCPUs (Intel Xeon).", "Together these used 6.9 vCPU-hours."]}}